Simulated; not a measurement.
{"formula": "CaPdBN", "space_group": "P4/nmm", "property": "orbital make-up of the electronic states", "method": {"name": "r²SCAN, with Löwdin's projections of the states", "program": "our DFT code", "known_error": "In our tests on 61 crystals, our DFT code and VASP agreed within 0.05 eV on a centre and 1 point on a share nine times in ten, but another choice of orbitals often changes a share by 10 to 60% of itself, and typically moves a centre by 0.1 eV, or by 0.3 for an early metal's d and 0.7 for a metal's p."}, "notes": ["Our DFT code projects the states on free atoms' orbitals, made orthogonal by Löwdin's method, and our own script averages over energy, so counts and shares are approximate.", "A shell's centre is the mean energy of the middle 80% of its filled states, over all its element's atoms, and its marks are the means around their 10% and 90% points. Its count includes its share of the bonds, so a formally empty shell has one too.", "What a shell has below the lowest energy that is counted, as in the 2s bands of N, O and F, is left out, so its count can be short.", "Energies are from the Fermi level, and states are counted down to −12 eV. A shell may have gaps between its marks, so its centre is a mean and needn't be a level. Weight in a distant band can pull a mark far out, and the centre too.", "Densities of states are of both spins, and are converged to about 5%, except beside narrow peaks and in dips. Those at the Fermi level are averaged over about 0.1 eV, so beside a steep edge they take in its tail.", "The rest of the states lies in shells that aren't named, such as most elements' outer s, or in no orbital, as between the atoms. Most metals' empty p shells aren't projected on, so their neighbours' counts and shares take in part of that weight.", "The empty d shell of Ca is projected on for the shares, and not for the counts.", "The d shell of Ca is wide enough to take in part of the neighbours' states, so its weight at the Fermi level can be too high."], "caution": "The crystal's structure or ground state is in some doubt; see the notes after the results.", "values": {"filled_shells": {"Pd 4d": {"electrons_per_atom": 9.2, "centre_eV": -3.91, "lower_mark_eV": -6.4, "upper_mark_eV": -2.2}, "B 2p": {"electrons_per_atom": 2.0, "centre_eV": -5.33, "lower_mark_eV": -7.4, "upper_mark_eV": -2.7}, "N 2p": {"electrons_per_atom": 4.4, "centre_eV": -4.25, "lower_mark_eV": -6.4, "upper_mark_eV": -2.4}}, "states_at_the_fermi_level_per_eV_per_atom": 0.09, "mean_states_per_eV_per_atom_in_ranges_from_the_fermi_level": {"−1.5 to 0 eV": 0.12, "−0.3 to 0 eV": 0.077, "0 to 0.3 eV": 0.11, "0 to 1.5 eV": 0.23}, "shares_at_the_fermi_level_percent": {"Ca 3d": 21, "B 2p": 20, "Pd 4d": 18, "N 2p": 13, "the rest": 29}, "states_at_the_fermi_level_per_eV_per_atom_of_its_element": {"Ca 3d": 0.074, "Pd 4d": 0.065, "B 2p": 0.071, "N 2p": 0.046}}, "structure": {"origin_choice": 2, "cell": {"a": 3.764, "c": 7.604}, "sites": [["Ca", "2c", 0.25, 0.25, 0.3409], ["Pd", "2a", 0.75, 0.25, 0], ["B", "2c", 0.25, 0.25, 0.8326], ["N", "2c", 0.25, 0.25, 0.6538]], "relaxed_in": "r²SCAN", "starting_structure": "a calculated one from the Materials Cloud three-dimensional crystals database, as copied in the data set Massive Atomic Diversity"}, "ground_state": {"method": "r²SCAN", "program": "our DFT code", "energy_above_hull_meV_per_atom": 11, "magnetic_order": "none"}, "notes_on_the_results": {"notes": ["Within 1.5 eV of the Fermi level the density of states, per eV and atom and averaged over about 0.1 eV, is highest (0.28) at +0.90 eV. Within 1.5 eV of the Fermi level it is lowest (0.058) at −0.05 eV.", "The remaining notes are on the crystal's structure and ground state.", "The ground state's bands, in r²SCAN, touch or overlap only slightly, and that functional can close a real gap."]}, "run_times": {"this_property": ["Our DFT code, r²SCAN single point with density of states, 2 runs (8 atoms, 500 k-points, 2,916-point k-mesh for the density of states): 6 to 7 s each on 16 vCPUs (AMD EPYC).", "Of these, the runs added for the analysis of the shells used 96 vCPU-seconds.", "Of these, the runs added for the analysis of the Fermi level used 1.9 vCPU-minutes."]}}